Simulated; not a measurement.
{"formula": "Sr2Bi2O5", "space_group": "Pnma", "property": "pair of antisites", "of": {"defect": "Bi and Sr on each other's sites", "charge": 0}, "method": {"name": "r²SCAN supercell, relaxed in a fixed cell", "program": "dft", "known_error": "It wasn't checked against measurement; in seven tests a larger cell changed it by up to 0.34 eV, and may change it by more where the two atoms aren't neighbours or leave their sites."}, "notes": ["Two nearby atoms of unlike elements, from among Bi and Sr, were exchanged in a supercell of 72 atoms that repeats every 9.9 Å, and all atoms were relaxed in the fixed cell.", "Only the neutral defect was calculated, though in a crystal with a gap a charged one may cost less.", "An element's sites are numbered in the order in which the structure lists them.", "The values leave out spin–orbit coupling."], "caution": "The crystal's structure or ground state is in some doubt; see the notes after the results.", "structure": {"cell": {"a": 14.389, "b": 6.184, "c": 7.671}, "sites": [["Sr", "4c", 0.0533, 0.25, 0.1233], ["Sr", "4c", 0.0661, 0.25, 0.6267], ["Bi", "4c", 0.3089, 0.25, 0.3691], ["Bi", "4c", 0.3162, 0.25, 0.8837], ["O", "4c", 0.2582, 0.25, 0.6283], ["O", "8d", 0.0863, 0.5102, 0.3674], ["O", "8d", 0.0928, 0.511, 0.8821]], "relaxed_in": "r²SCAN", "starting_structure": "a calculated one from the Materials Project"}, "values": {"energy_to_exchange_two_nearby_atoms_eV": 1.58}, "ground_state": {"method": "r²SCAN", "program": "dft", "energy_above_hull_meV_per_atom": 0, "magnetic_order": "none"}, "notes_on_the_results": {"notes": ["The cheapest pair is Bi1–Sr1 (3.52 Å), whose exchange takes 1.58 eV.", "The mean distance to the atoms that were nearest to each site goes from 2.07 to 2.34 Å with Sr on Bi1's site (3 O) and from 2.54 to 2.45 Å with Bi on Sr1's site (6 O, which end at 2.17 to 2.61 Å). The distances that shorten by 0.4 Å or more, to under 3.6 Å, are 2 Bi–O from 2.57 to 2.17 Å and 2 O–Sr from 3.58 to 3.16 Å.", "The crystal's gap in r²SCAN is 2.67 eV, and the swap leaves no level deep in it, and no free electrons or holes.", "A learned potential (PET-OMat) gave DFT its first guesses, and found no other low minimum by pushing the atoms around this pair, leaving aside any in which it goes back. Also relaxed: Bi2–Sr2 (3.60 Å), 0.18 eV higher; Bi2–Sr1 (4.13 Å), 0.37 eV higher; Bi1–Sr2 (4.03 Å), 0.49 eV higher; Bi2–Sr2 (3.99 Å), 0.53 eV higher; Bi2–Sr2 (4.10 Å), 1.03 eV higher; Bi1–Sr2 (4.01 Å), 1.04 eV higher; Bi2–Sr1 (4.21 Å), 1.11 eV higher.", "The remaining notes are on the crystal's structure and ground state.", "Learned potentials relaxed some other structures of this formula and put them higher, and DFT didn't calculate them, so one may still be lower.", "Without spin–orbit coupling, a wide gap in r²SCAN of an oxide of Bi is typically within about 10% of the measured edge of absorption."]}, "run_times": {"this_property": ["The learned potential PET-OMat, relaxations of a supercell with an antisite pair (72 atoms, 8 defect positions): 2.4 min on 16 vCPUs (AMD EPYC).", "r²SCAN relaxation in a fixed cell, 10 runs (72 atoms, 4 k-points): from 23 s (5 steps) to 41 s (6 steps) on 16 vCPUs (AMD EPYC), summing to 5.3 min.", "r²SCAN single point, 19 runs (72 atoms): from 21 s to 60 s (both of those: 4 k-points, spin-polarised) on 16 vCPUs (AMD EPYC), summing to 9.6 min.", "r²SCAN single point, 2 runs (36 atoms): 18 s (8 k-points) and 36 s (32 k-points) on 4 vCPUs (AMD EPYC).", "Together these used 4.7 vCPU-hours.", "Its runs, timed or not, include those on the perfect crystal."]}}